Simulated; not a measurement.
{"fragment": "RuH2(PF3)", "formula": "RuPH2F3", "face": "Ru(0001)", "about": "Part of a network of reactions for the thermal atomic layer deposition of Ru on itself. The slab was cut from the crystal at rev-vdW-DF2's lattice (a = 2.711, c = 4.276 Å), and is 6.4 Å thick, with its lowest 50% of atoms held. In rev-vdW-DF2's tests of this slab with Cl, CO and an adatom, a finer k-mesh than the energies' moved an energy of adsorption by up to 0.01 eV (0.5%), a wider cell (where the site was the same) by 0.01 eV (0.6%), and more held layers by 0.07 eV (3.3%), where the percentages are of those energies' mean size.", "method": "Plane-wave PAW DFT. rev-vdW-DF2 made the structures and vibrations, from starts that learned potentials proposed, and r²SCAN+rVV10, optB88-vdW and RPBE are single points on those structures. optB88-vdW is close kin to rev-vdW-DF2, so their agreement shows little, and RPBE has no dispersion, so it binds large fragments too weakly. A star marks what is adsorbed. Each fragment is alone in its cell on a clean face, where a film that grows is crowded and rough. Energies are electronic, with no zero-point energy unless they say so. The slab is Ru64, with its lowest 32 atoms held, in a cell of 1.02 nm² by 25 Å, with a dipole correction. Its k-mesh is 2×2 shifted for structures and 3×3 shifted for energies, which are extrapolated from a Gaussian smearing of 0.2 eV. Each energy had a search for lower electronic states. rev-vdW-DF2's also tested for a magnet, and the other methods have spin only where it found one. Free molecules and solids were relaxed in rev-vdW-DF2 too, in cells and meshes of their own, and each method has one cutoff for them and the slab. Atoms count as bonded within 1.22 times the sum of their covalent radii plus 0.1 Å, and hollows of different stacking aren't told apart. Wavenumbers are with the slab held still, so by the reduced mass the stretch of a bond to one of its atoms is too low, by up to about half where that atom is much the lighter.", "search": "The learned potential PET-MAD relaxed 112 starts, which were made by docking it at random sites. It then tried 96 changes to the lowest. Another learned potential relaxed 144 more starts. DFT relaxed 5 of the proposed structures.", "known_errors": ["Against 9 binding energies of H, O and small molecules on Ru, Rh and Ir, derived from measurements, the mean absolute error was 0.33 eV (29% of the mean size) in rev-vdW-DF2, 0.49 (43%) in r²SCAN+rVV10, 0.33 (29%) in optB88-vdW and 0.29 (25%) in RPBE. In rev-vdW-DF2, all of them were too strong. RPBE's error is mostly that of NH₃ and two alkanes, which it binds too weakly or not at all. In rev-vdW-DF2, 7 differences between them of over 0.2 eV (0.61 on average) were 25% off, and 100% had the right sign. So rev-vdW-DF2 missed our pass mark (0.2 eV and 25%, with differences under 50% off and 85% right in sign). Trends between faces are barely tested. No measured case had a halogen, a precursor or a large ligand, or was on Mo or a compound.", "In all 26 whole reactions that were checked against tabulated enthalpies (of metal halides, carbonyls and RuO₄), all four methods put the way from the gaseous precursor to the film too far uphill, by a mean 1.6 to 1.9 eV a molecule (47% to 57% of the mean size). Their spread doesn't show this error, and how it's shared among the steps is unknown.", "A random 75 early fragments were searched again, about three times as hard and from another seed. In rev-vdW-DF2 that found a state over 0.1 eV lower (3% of a mean formation energy) in 6 of them, by at most 0.8 eV. The larger ones among them had had about 50 to 65 starts on PET-MAD, where later ones have 112."], "first_starts_that_became_something_else_on_PET-MAD": {"RuH(PF3)* + H*": 31, "RuH2(PF2)F*": 10, "RuH2(PF2)* + F*": 9, "RuH(PF2)* + F* + H*": 5, "others": 6}, "formation_energy_eV": {"reaction": "Ru(solid) + 3 HF(g) + PH3(g) → RuH2(PF3)* + 2 H2(g)", "rev-vdW-DF2": -2.32, "r²SCAN+rVV10": -2.86, "optB88-vdW": -2.45, "RPBE": -1.34, "range": "1.52 eV, 68% of their mean size (0.54 eV without RPBE)", "signs": "agree"}, "in_rev-vdW-DF2": {"bonded": "Ru to 3 Ru; H to 1 Ru (×2)", "bonds_to_the_slab_Å": {"Ru1–Ru(s)": [2.35, 2.52, 2.62], "H6–Ru(s)": [1.97], "H7–Ru(s)": [1.94]}, "own_bonds_Å": {"Ru1–P3": 2.23, "F2–P3": 1.58, "P3–F4": 1.58, "P3–F5": 1.58, "Ru1–H6": 1.7, "Ru1–H7": 1.9}, "bader_charge_e": -0.38, "bader_charges_e": {"Ru1": 0.12, "F2": -0.8, "P3": 2.36, "F4": -0.8, "F5": -0.79, "H6": -0.21, "H7": -0.26}, "work_function_eV": {"clean": 5.3, "with_it": 5.4}, "d_band_centre_of_the_bonded_atoms_when_clean_eV": -1.46, "largest_move_of_a_slab_atom_Å": 0.18, "wavenumbers_cm-1": "23 30 33 83 98 143 187 199 249 338 342 373 479 484 635 754 809 821 822 996 1601", "poses_and_their_eV_above_it_on_the_structures_mesh": [["Ru to 3 Ru; H to 1 Ru (×2)", 0.0], ["Ru to 3 Ru; H to 1 Ru (×2)", 0.03]], "structure_Å": "Ru1 0.00 0.00 1.83; F2 2.03 -1.81 3.72; P3 1.40 -0.38 3.53; F4 2.74 0.46 3.59; F5 0.92 -0.15 5.02; H6 0.16 1.69 2.00; H7 -0.78 -1.70 1.49; Ru(s) -1.65 -0.60 0.02; Ru(s) 1.39 -0.59 0.04; Ru(s) -0.13 1.93 0.06; Ru(s) -0.14 -2.85 0.06"}, "run_times": ["a search for a fragment's poses with the learned potential PET-MAD (71 atoms): 755 s on 16 vCPUs (AMD EPYC).", "relaxations with a learned potential, and not DFT (71 atoms): 35 s on one shared H100.", "rev-vdW-DF2 relaxation of a slab, 6 runs (64 to 71 atoms): 29 to 508 s each on 16 vCPUs (AMD EPYC, Intel Xeon).", "rev-vdW-DF2 single point on a slab, with a search for lower electronic states, 3 runs (64 to 71 atoms): 18 to 429 s each on 16 vCPUs (AMD EPYC).", "r²SCAN+rVV10 single point on a slab, with a search for lower electronic states, 2 runs (64 to 71 atoms): 115 to 203 s each on 16 vCPUs (AMD EPYC).", "optB88-vdW single point on a slab, with a search for lower electronic states, 2 runs (64 to 71 atoms): 35 to 106 s each on 16 vCPUs (AMD EPYC).", "RPBE single point on a slab, with a search for lower electronic states, 2 runs (64 to 71 atoms): 31 to 85 s each on 16 vCPUs (AMD EPYC).", "rev-vdW-DF2 force constants of an adsorbate by finite differences in the DFT code, 2 runs (71 atoms): 322 to 545 s each on 16 vCPUs (AMD EPYC)."]}